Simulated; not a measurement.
{"formula": "Rb6AsP", "space_group": "P-6m2", "property": "spin–orbit splittings at the band edges", "method": {"name": "r²SCAN with spin–orbit coupling", "program": "dft", "known_error": "In our tests on 11 semiconductors with no atom heavier than tellurium, r²SCAN's split-off energies were typically 5% under the measured ones (in Carrier and Wei, arXiv:cond-mat/0403409), while its gaps are usually too narrow, and its spin splittings have had only one test against measurement (Sakano et al., arXiv:1205.3005)."}, "notes": ["The bands, and so the gap, were made self-consistent with spin–orbit coupling, with no atom moved."], "caution": "The crystal's structure or ground state is in some doubt; see the notes after the results.", "structure": {"cell": {"a": 5.966, "c": 10.526}, "sites": [["Rb", "1a", 0, 0, 0], ["Rb", "1b", 0, 0, 0.5], ["Rb", "2h", "1/3", "2/3", 0.3337], ["Rb", "2i", "2/3", "1/3", 0.1706], ["As", "1c", "1/3", "2/3", 0], ["P", "1f", "2/3", "1/3", 0.5]], "relaxed_in": "r²SCAN+rVV10", "starting_structure": "a guess, made by putting other elements into another crystal's structure, and relaxing or resizing it with learned potentials"}, "values": {"r²SCAN_gap_without_the_coupling_eV": 0.22, "r²SCAN_gap_with_the_coupling_eV": 0.22, "valence_top_at": "M", "conduction_bottom_at": "Γ", "valence_spin_splitting_meV": 0, "valence_spin_splitting_coefficient_α_eV_Å": "under 0.05", "conduction_spin_splitting_meV": 0, "conduction_spin_splitting_coefficient_α_eV_Å": "under 0.05"}, "ground_state": {"method": "r²SCAN+rVV10", "program": "dft", "energy_above_hull_meV_per_atom": 2, "magnetic_order": "none"}, "notes_on_the_results": {"notes": ["Without the coupling, neither edge is a threefold level that lies clear of the other bands, so no split-off energy is given.", "Spins at the valence edge: the band's two branches lie within 1 meV of each other. Near M they have no splitting that is linear in k, or one with a coefficient under 0.05 eV Å. The fit gives about 0.029, which is too small to be resolved here.", "Spins at the conduction edge: the band's two branches lie within 1 meV of each other. Near Γ they have no splitting that is linear in k, or one with a coefficient under 0.05 eV Å.", "The remaining notes are on the crystal's structure and ground state.", "In r²SCAN+rVV10, a gap as narrow as this crystal's is often half the real one, or less."]}, "run_times": {"this_property": ["r²SCAN single point, 2 runs (8 atoms): 12 s (48 k-points) and 21 s (196 k-points) on 4 vCPUs (Intel Xeon).", "r²SCAN single point with band energies, 2 runs (8 atoms, 81 k-points): 15 s (bands at 18 k-points) and 34 s (bands at 57 k-points) on 4 vCPUs (Intel Xeon).", "r²SCAN+SOC single point with band energies (8 atoms, 75 k-points, with a search for the band edges over many further k-points): 20 s on 16 vCPUs (Intel Xeon).", "Together these used 11 vCPU-minutes."]}}